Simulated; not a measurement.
{"formula": "Nb5Ru4Si4", "space_group": "I4/m", "property": "plasma frequency and Fermi velocity", "method": {"name": "r²SCAN", "program": "The DFT code and BoltzTraP2 26.3.1", "known_error": "In our tests on 28 metals, its plasma frequencies missed the measured ones by 13% in the median and were mostly too high, most of all in the magnets Fe and FeSn, at 1.7 and 2.6 times the measured."}, "notes": ["BoltzTraP2 interpolated the bands from 1076 irreducible k-points. The sums over the Fermi surface are at 300 K, without spin–orbit coupling. The plasma frequency is Drude's, unscreened. All electrons are taken to have one mean free path λ, which isn't calculated. Correlations that make electrons heavier are left out."], "values": {"plasma_frequency_eV": 3.35, "rms_fermi_velocity_1e5_m_per_s": 3.94, "resistivity_times_mean_free_path_1e-16_ohm_m2": 18.3, "lowest_plasma_frequency_eV": 3.17, "highest_plasma_frequency_eV": 3.69, "resistivity_times_mean_free_path_along_best_axis_1e-16_ohm_m2": 14.6, "resistivity_times_mean_free_path_along_worst_axis_1e-16_ohm_m2": 20.8}, "structure": {"cell": {"a": 10.299, "c": 3.699}, "sites": [["Nb", "2a", 0, 0, 0], ["Nb", "8h", 0.2996, 0.375, 0], ["Ru", "8h", 0.1028, 0.5785, 0], ["Si", "8h", 0.0613, 0.2488, 0]], "relaxed_in": "r²SCAN", "starting_structure": "a calculated one from the Alexandria database"}, "ground_state": {"method": "r²SCAN", "program": "dft", "energy_above_hull_meV_per_atom": 56, "magnetic_order": "none"}, "notes_on_the_results": {"notes": ["The plasma frequency is 3.17 eV in the ab plane and 3.69 along c, with a root mean square of 3.35. On their own k-mesh, these sums have 0.42 states per eV and atom at the Fermi level.", "The resistivity times λ is 20.8 × 10⁻¹⁶ Ω m² in the ab plane and 14.6 along c, with a harmonic mean of 18.3."]}, "run_times": {"this_property": ["r²SCAN single point with band energies, 7 runs (13 atoms, 324 k-points): from 10 s (bands at 404 k-points) to 52 s (bands at 1,076 k-points) on 16 vCPUs, summing to 3.8 min.", "BoltzTraP2, band interpolation and Boltzmann transport, 4 runs (13 atoms, 6 bands): from 3 s (56 irreducible k-points) to 6 s (1,076 irreducible k-points) on 4 vCPUs (AMD EPYC), summing to 15 s.", "Together these used 61 vCPU-minutes."]}}